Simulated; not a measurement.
{"formula": "Bi2OS2", "space_group": "P4/nmm", "property": "point defect", "of": {"defect": "Bi on S's site", "site": ["S", "2c", 0.25, 0.25, 0.3924]}, "method": {"name": "r²SCAN+rVV10 supercell at one k-point, searched from several starting structures in PBEsol, relaxed in VASP, given its energies by single points in our DFT code, corrected for its size, and set against HSE06's band edges", "program": "VASP 6.6.1 for the supercells' structures, with our DFT code for their energies, our DFT code for the band edges and the permittivity, and pydefect 0.10.1 for the correction", "known_error": "This sort of defect wasn't checked systematically, but donors' levels deeper than 0.1 eV were 0.4 eV from measured ones on average, and anion vacancies' 0.6 eV; formation energies were 0.5 eV off for Schottky and Frenkel pairs, nearly all in halides, and a like calculation of neutral oxygen vacancies was 0.8 eV off. All those tests but the oxygen vacancies' had VASP's energies for the supercells, and not our DFT code's. The cells weren't relaxed again in our DFT code, which would usually change the energies only slightly. A capture's relaxation and emission peak are more sensitive to that."}, "notes": ["Charges from +3 to −1 were calculated, in a supercell of 80 atoms whose images lie 11.2 Å apart. There, at one mean-value k-point, away from Γ, VASP relaxed 17 defect structures with PBEsol, and then, with r²SCAN+rVV10, the best at each charge that the defect held. A relaxation stops, often at its first step in the second functional, once it is predicted to gain under 4 meV more in the first or 8 meV in the second, and that gain is counted. One that runs out of steps may have up to 50 meV left. The size correction (after Kumagai and Oba) uses a static permittivity of 27 to over 200 by axis. Of two sites it is on the one that is lowest at a charge of −1, by 0.39 eV in PBEsol. Its other charges were started only there, and on another site its levels may differ.", "Only the nearest neighbours are listed, so longer bonds may be left out.", "The remaining notes are on the crystal's structure and ground state.", "The ground state's two gaps alone don't show whether spin–orbit coupling has inverted the bands.", "Without spin–orbit coupling, the gap in r²SCAN+rVV10 of a compound of Pb, Bi or Po can be far wider than the real one, as it is in PbTe and Bi₂Te₃.", "With spin–orbit coupling a gap in r²SCAN+rVV10 is usually too narrow, unless the bands are inverted, so it needn't be nearer the real one than the gap without."], "caution": "Some of these results are doubtful; see the notes after them.", "structure": {"origin_choice": 2, "cell": {"a": 3.948, "c": 13.913}, "sites": [["Bi", "2c", 0.25, 0.25, 0.0898], ["Bi", "2c", 0.25, 0.25, 0.6331], ["O", "2a", 0.75, 0.25, 0], ["S", "2c", 0.25, 0.25, 0.3924], ["S", "2c", 0.25, 0.25, 0.8129]], "relaxed_in": "r²SCAN+rVV10", "starting_structure": "a calculated one from the Materials Project"}, "values": {"host_band_gap_eV": 1.28, "stable_charges": null, "transition_levels": [{"charges": "+3/-1", "above_valence_band_eV": null, "below_conduction_band_eV": null}], "formation_energy_with_fermi_level_at_valence_band_top_eV": {"+3": null, "+2": null, "+1": null, "0": 2.13, "-1": 2.79}, "formation_energy_with_fermi_level_in_mid_gap_eV": null, "growth_for_these_energies": {"favours_the_defect": "most", "chemical_potentials_from_elements_at_0_K_eV": {"Bi": 0.0, "S": -0.77}, "in_equilibrium_with": ["elemental Bi", "solid Bi₂O₂S from the Materials Project"]}, "opposite_growth": {"chemical_potentials_from_elements_at_0_K_eV": {"Bi": -0.52, "S": -0.41}, "in_equilibrium_with": ["solid Bi₂S₃ from the Materials Project", "solid Bi₂O₂(SO₄) from OQMD"], "adds_to_formation_energy_eV": 0.88}, "capture_of_a_carrier": {"charge_before": -1, "captures": "hole", "zero_phonon_line_eV": 0.65, "relaxation_energy_eV": 0.17, "mean_phonon_energy_meV": null, "huang_rhys_factor": null, "classical_barrier_to_nonradiative_capture_eV": null, "emission_peak_if_radiative_eV": 0.49, "emission_width_at_300_K_eV": 0.22}}, "ground_state": {"method": "r²SCAN+rVV10", "program": "our DFT code", "energy_above_hull_meV_per_atom": 0, "magnetic_order": "none"}, "notes_on_the_results": {"notes": ["Aligned by the mean electrostatic potential, HSE06's valence-band top lies 0.19 eV below r²SCAN+rVV10's, and its conduction-band bottom 0.02 eV above r²SCAN+rVV10's, whose gap is 1.08 eV with the supercell's settings. These values leave out spin–orbit coupling, which narrows the ground state's gap by 0.59 eV. Unless it is said below, a deep level stays put while those edges move, so its depth changes by that edge's shift.", "The formation energies and levels are from single points in our DFT code with r²SCAN+rVV10, at the same k-point, on the structures that VASP relaxed: the perfect cell's and the defect's at charges of +3, +2, +1, 0 and −1. The elements' energies are our DFT code's too, as the chemical potentials are. The structures, the spins, the orbitals that decide which states count and the relaxation that follows a capture are VASP's. So are r²SCAN's own gap and band edges above.", "At a charge of −1, it has 5 Bi at 2.96 to 3.11 Å, where S had 5 Bi at 2.81 to 3.35 Å, and lies 0.4 Å off the site. At a charge of +3, it has 4 S at 2.82 Å and 5 Bi at 2.93 to 3.40 Å, where S had 5 Bi at 2.81 to 3.35 Å, and lies 1.9 Å off the site.", "At a charge of +1 it or the atoms near it can rearrange, but the best such structure that was found didn't come out stable: it has 2 S at 2.75 to 2.87 Å and 5 Bi at 3.01 to 3.24 Å, where S had 5 Bi at 2.81 to 3.35 Å, and lies 1.4 Å off the site.", "At a charge of −1 the defect can capture a hole from the valence-band top, which frees 0.65 eV. The atoms then move, by 22.5 amu^½ Å in mass-weighted distance, and give 0.17 eV to phonons, so the emission peaks at 0.49 eV. Of that relaxation, 0.10 eV is the correction for the cell's size, mostly for the ions' polarisation beyond it. The motion and its forces are only those within the cell. They relax too little within the cell for the phonons' energy to be told from noise, but by a classical estimate the band is 0.22 eV wide at half its height at 300 K. As it came, that energy is 37 meV, for a Huang–Rhys factor of 4.5, which is only for information. The two states' parabolas cross 0.36 eV up, which is the classical barrier to capture without light. Any error in HSE06's gap passes into these energies. This capture is at the level (0/−1), 0.65 eV above the valence-band top and 0.63 eV below the conduction-band bottom. That isn't among the levels above, since the state at a charge of 0 didn't come out stable. In that state, with one unpaired electron and 48% of the atoms' spin on one Bi, it has 5 Bi at 2.99 to 3.31 Å and 4 S at 3.35 to 3.42 Å, where S had 5 Bi at 2.81 to 3.35 Å, and lies 1.1 Å off the site. With so little relaxation the barrier can't be told from noise either. In our tests in GaN, this method's emission peaks were 0.15 to 0.9 eV too low.", "Not every starting structure settled in the search for a distortion that traps an electron at a charge of +1, so a lower state at a charge of 0 may have been missed.", "At a charge of 0 the search for a trapped electron found one that is bound, but its level reached the gap's other edge, where this method can't follow it.", "O₂ is taken as no richer than at 1000 K and 1 bar, and all else is at 0 K. With the Fermi level near enough to the valence-band top its energy is below zero, so it would form until it had pushed the Fermi level back.", "At some charges this defect may be lower with a carrier that traps itself beside it, since such a trap wasn't sought at every charge. So the values that this is likeliest to change aren't given, and the others are for the structures that were found.", "With two or more holes, this defect may have a lower structure than the search found, since the atoms around it can then bond or move in more ways than were tried. So the values that this is likeliest to change aren't given, and the others are for the structures that were found."]}, "run_times": {"this_property": ["Our DFT code, r²SCAN single point, 2 runs (10 atoms): 5 s (50 k-points) and 6 s (196 k-points) on 4 vCPUs.", "Our DFT code, r²SCAN single point with band energies, 7 runs (10 atoms): from 5 s (50 k-points, bands at 7 k-points) to 9 s (50 k-points, bands at 10 k-points) on 4 vCPUs, summing to 52 s.", "Our DFT code, HSE06 single point with band energies (10 atoms, 98 k-points, bands at 2 k-points): 31 s on 16 vCPUs (AMD EPYC).", "Our DFT code, r²SCAN DFPT Γ-point phonons, permittivity and Born charges with their ground state (10 atoms, 128 k-points, 672-point k-mesh for the field's response in a reduced basis): 4.5 min on 16 vCPUs (AMD EPYC).", "Our DFT code, r²SCAN DFPT Γ-point phonons with their ground state (10 atoms, 400 k-points): 4.0 min on 16 vCPUs (AMD EPYC).", "pydefect, finite-size charge corrections, 25 runs: 2 to 6 s each on 4 vCPUs, summing to 78 s.", "Our DFT code, r²SCAN+rVV10 single point, 4 runs (80 atoms, 1 k-point): from 5.1 min to 6.0 min (both of those: charged cell) on 4 vCPUs (Intel Xeon), summing to 22 min.", "Our DFT code, r²SCAN+rVV10 single point, 2 runs (80 atoms, 1 k-point, spin-polarised): 2.4 min and 3.8 min (charged cell) on 16 vCPUs (Intel Xeon).", "Our DFT code, r²SCAN+rVV10 single point with band energies (10 atoms, 128 k-points, bands at 4 k-points): 25 s on 4 vCPUs (Intel Xeon).", "Its runs, timed or not, include those on the perfect crystal, and any on an element, but not those behind its hull of competing phases."]}}